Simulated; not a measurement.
{"subject": "Zn₂SnO₄ with W on 3.12% of the Zn sites (7.7×10²⁰ cm⁻³)", "series": ["Dopants on 3.12% of the Zn sites of Zn₂SnO₄ (7.7×10²⁰ cm⁻³)", "W on Zn in Zn₂SnO₄"], "host": {"name": "Zn₂SnO₄", "space_group": "P4_122", "conventional_vectors_ang": {"a": [6.133, 0.0, 0.0], "b": [0.0, 6.133, 0.0], "c": [0.0, 0.0, 8.615]}, "about": "Its lattice was relaxed beforehand in our DFT code, with r²SCAN. It's an inverse spinel with its octahedral Zn and Sn ordered.", "conduction_edge_at": "Γ", "valence_edge_at": "0.56 of the way from Γ to Z"}, "cell": {"about": "One neutral dopant in a periodic cell with the undoped lattice, so the dopants form an ordered array, all of them substitutional, with no pairs, clusters or compensating defects. It doesn't show whether so much can be dissolved, or how much of it would be active in a real sample. In particular, one neutral dopant can't form a negative DX centre by taking another's electron.", "formula": "Zn31Sn16O64W", "nearest_dopants_apart_ang": 12.2, "vectors_ang": [[6.133, 6.133, 8.615], [6.133, -6.133, -8.615], [-6.133, 6.133, -8.615]]}, "structure": {"method": "r²SCAN in VASP 6.6.1 (our patched build), on a k-mesh of 3×3×3, through Γ, with our own optimiser. PBEsol first relaxed 9 starts with no symmetry in a cell of 56 atoms: the dopant on each of the 2 distinct sites, and on the best one or two, with its neighbours moved out or in, with a bond broken in either of two ways, and shaken. r²SCAN then relaxed the lowest few there, each with the symmetry that it nearly had, and the best once more with no symmetry and a bond stretched. That search was repeated in a cell of 28 atoms, where free electrons cost more, and its best form, if new, was tried too. The lowest, and up to five others that might be lower at this concentration, were then relaxed in this cell. A form with less symmetry is taken only if it's lower by about 0.03 eV. In r²SCAN, a dopant whose valence differs from the replaced atom's began with a moment, and unless one is given lost it, or was lower without it. A hybrid's own relaxation, which wasn't run, might trap a carrier that this leaves free.", "known_error": "The search can miss a lower form for a dopant with two or more spare electrons. ", "site": "Zn 4a, beside 6 O", "point_group": "2", "keeps_the_site's_symmetry": true, "dopant's_move_ang": 0.07, "bonds_ang": ["O 2.097", "O 2.097", "O 2.122", "O 2.122", "O 2.143", "O 2.143"], "moment_bohr_magnetons": 3.0, "the_replaced_atom's_bonds_ang": ["O 2.049", "O 2.049", "O 2.109", "O 2.109", "O 2.211", "O 2.211"], "atoms_near_the_dopant_ang": ["W 0.000 0.000 0.000", "O 1.581 -1.377 -0.046", "O -1.581 -1.377 0.046", "O 0.074 0.109 -2.118", "O -0.074 0.109 2.118", "O 1.579 1.446 -0.091", "O -1.579 1.446 0.091", "Zn 1.425 -1.464 -2.189", "Zn -1.425 -1.464 2.189", "Sn 1.477 1.627 -2.202", "Sn -1.477 1.627 2.202", "Sn 3.139 -0.029 -0.019", "Sn -3.139 -0.029 0.019", "Zn -1.562 -3.035 -1.097", "Zn 1.562 -3.035 1.097", "O 2.939 0.113 -2.085", "O -2.939 0.113 2.085", "Zn 1.590 0.104 3.251", "Zn -1.590 0.104 -3.251", "Zn 1.557 3.147 1.097", "Zn -1.557 3.147 -1.097", "O -0.067 -2.997 2.196", "O 0.067 -2.997 -2.196", "O 0.071 3.097 -2.204", "O -0.071 3.097 2.204", "O 3.209 0.122 2.058", "O -3.209 0.122 -2.057"], "other_forms": [{"energy_over_it_eV": 0.83, "site": "Zn 4a, beside 6 O", "point_group": "1", "keeps_the_site's_symmetry": false, "dopant's_move_ang": 0.31, "bonds_ang": ["O 1.828", "O 2.092", "O 2.098", "O 2.121", "O 2.200", "O 2.334"]}]}, "lattice_strain": {"method": "r²SCAN in VASP 6.6.1 (our patched build): the doped cell's stress, less the undoped cell's and corrected for the plane waves' cutoff and the forces left on its atoms, over the host's stiffness. This is the strain that would free the cell, to first order, averaged over the dopant's orientations. It includes the free carriers' own effect. The bands below are at the undoped lattice, and the gap's further change is the undoped host's under this strain, in r²SCAN.", "known_error": "Against measured lattices, for 17 dopants in Si, Ge, diamond, GaAs, GaSb and two oxides, the median error in the strain over the dopants' density was 0.25 Å³, or 9%, with every sign right, which passed our check. In those oxides, Nb's in SrTiO₃ was 1% too large, and Sn's in In₂O₃ 37% too small. It has no layered host.", "mean_linear_strain_percent": 0.285, "by_axis_percent": {"across c": 0.278, "along c": 0.298}, "linear_strain_over_the_dopants'_density_ang3": 3.69, "gap's_further_change_eV": -0.036}, "bands": {"method": "Each method is a self-consistent run in VASP 6.6.1 (our patched build) on the structure above, with a Gaussian smearing of 0.08 eV and no spin–orbit coupling. Our own script unfolds its orbitals by projecting them on the host's Bloch states. A doped cell's band edge is where most of the weight of the host's edge state has gone, so the dopant's own states may lie in the gap beyond it. Where the dopant splits degenerate states, an edge or valley is the mean of those that fold onto one k-point of the cell. Changes are from the same cell with no dopant, and an edge's own shift is against the mean potential at the cores of the host's atoms beyond the dopant's neighbours. A share on an atom is that of the weight within all the atoms' spheres. Carriers count as free where over half of their orbital (or 35%, if that gives a whole number of them) lies on the host's few states nearest the edge, or nearly all on its nearest dozen, and the edge itself holds some. Two filled orbitals that share one such state evenly count as one. The plane waves reach 430 eV, with the PAW files O_GW, Sn_d, W_sv and Zn_GW. The undoped host's Fermi surface for that many carriers comes from fine k-meshes of its primitive cell, in the same method, at 0 K, and gives the rigid bands' values. The unfolded band's shift and slope at one pair of k-points then give the values with the dopant, and those with the same carriers in a uniform background in its place. Those points lie away from the array's Bragg planes, on HSE06's surface for the nearest of 0.5, 1, 2 or 3 carriers in the cell. An ordered array also slows an orbital just by mixing in the host's states that it folds nearby, as a random alloy wouldn't. So the slope is divided by that which the same mixture of up to 14 of the nearest would have in the rigid bands. The Fermi level and the edges keep the array's repulsion between those states, except among nearly level ones, whose mean is taken. The optical mass is ne²/ε₀ωp², with ωp unscreened, so a measured plasma edge lies lower by about √ε∞. It has no enhancement by phonons. None of these functionals has the carriers' dynamical screening, which narrows a real doped crystal's gap, and only the hybrid has part of their exchange. The absorption edge is the lowest vertical transition that the carriers don't block, whether or not it's allowed, with no excitons or band tails. The band that holds no carriers is taken to shift as its edge does. The array folds host states near the conduction edge onto each other, and the dopant's self-consistent potential mixes them. The scattering potential is the root-mean-square matrix element between those that first become nearly level, about 1.11 eV from the edge and 0.63 Å⁻¹ apart, times the cell's volume. Where a second band is nearly level at the same wavevector, the mean includes the element with it too, which may be zero by symmetry. In the Born approximation the rate of scattering between them goes as its square. It isn't a mobility, and says nothing of scattering between other states. It's left out where the dopant mixes them strongly with further levels. Levels are from the doped cell's valence edge, and their ranges are over the k-points that were run. The dopant's own are the states with over a quarter of their weight on it, within the energies that were looked at.", "known_error": "The masses missed our check against measured plasma energies: for 10 pairs of host and dopant, HSE06's median error was 32%, and the meta-GGAs' 19 to 34%. In HSE06, Mo in In₂O₃ got no mass, and counts as a miss. P in Ge was within 1%, Sn in In₂O₃ about 10% too light, C in GaAs 45% too heavy, and Nb in SrTiO₃ 65% too light. Two labs' masses for Al in ZnO themselves differ by a factor of 1.8. The rise of the absorption edge, or of the Fermi level over the valence edge, missed our check: for 10 donors in oxides and GaN, HSE06's was always above the measured one, by a median of 0.24 eV, or 82%, and the meta-GGAs' by 0.23 to 0.29 eV. It had the right order in 39 of the 41 pairs of one lab's samples that differ by over 0.05 eV. The gap's narrowing by carriers missed our check: for Si in β-Ga₂O₃ and Zn in GaAs, HSE06 gave only about 12% of that inferred from measurements, and the meta-GGAs about 5%. Which of a dopant's carriers are bound, and its own levels, weren't checked against measurements, and one dopant in a cell can't be a mixture of charge states. Mo on 6.25% of In₂O₃'s In sites has no free electrons here in HSE06, though measured Mo-doped films have 2 to 5×10²⁰ cm⁻³. In our tests on F in ZnO and Al in Si, a cutoff of 620 eV with finer grids moved the meta-GGAs' change of gap, Fermi level and mass by at most 1%. For Al in 54 atoms of Si, a finer k-mesh moved HSE06's by 3%, 1% and under 1%. The array's shape matters. For 147 dopants in two shapes of cell, scaled to one concentration, r²SCAN's change of gap differed by a median of 0.012 eV (28% of it), and for one in ten by over 0.04 eV, or more than its own size. Between two shapes of cell, for 120 donors and acceptors in r²SCAN, the dopant's effect on the Fermi level differed by a median of 0.006 eV (2% of its depth), and for one in ten by over 0.04 eV (9%). Its effect on the mass differed by under 4% of the mass for nine in ten. ", "r²SCAN, a meta-GGA": {"k_mesh": "3×3×3, through Γ", "spin": "It was started with a moment, and the array's moments are all parallel. An edge's level is the two spins' mean.", "outcome": "Each dopant gives 1 free electron to the host's conduction band, or 7.7×10²⁰ cm⁻³.", "moment_bohr_magnetons": {"cell": 3.0, "in_the_dopant's_sphere": 2.27, "in_its_neighbours'": 0.12}, "undoped_gap_eV": 2.006, "gap_change_eV": -0.013, "conduction_edge": {"shift_eV": -0.039, "weight_kept_percent": 92, "on_the_dopant_percent": 3.9, "split_in_the_majority_spin_between": [{"shift_eV": -0.063, "weight_percent": 92}, {"shift_eV": 0.295, "weight_percent": 7}], "minority_spin_over_majority_eV": 0.05}, "valence_edge": {"shift_eV": -0.026, "weight_kept_percent": 89, "on_the_dopant_percent": 0.1, "split_in_the_majority_spin_between": [{"shift_eV": -0.238, "weight_percent": 7}, {"shift_eV": -0.01, "weight_percent": 82}], "minority_spin_over_majority_eV": 0.006}, "free_electrons": {"with_the_dopant": {"fermi_level_above_the_conduction_edge_eV": 0.978, "fermi_level_above_the_valence_edge_eV": 2.971, "absorption_edge's_rise_eV": 0.955, "optical_mass_in_electron_masses": 0.41, "unscreened_plasma_energy_eV": 1.61}, "undoped_in_a_uniform_background": {"gap_change_eV": -0.01, "fermi_level_above_the_conduction_edge_eV": 0.969, "absorption_edge's_rise_eV": 0.952, "optical_mass_in_electron_masses": 0.398, "unscreened_plasma_energy_eV": 1.64}, "undoped_with_rigid_bands": {"fermi_level_above_the_conduction_edge_eV": 0.966, "absorption_edge's_rise_eV": 0.959, "optical_mass_in_electron_masses": 0.399, "optical_mass_by_axis": {"across c": 0.396, "along c": 0.403}, "unscreened_plasma_energy_eV": 1.63, "states_at_the_fermi_level_per_eV_cm3": 1.5e+21}, "rigid_bands'_change_with_spin_orbit_coupling": {"fermi_level's_depth_eV": 0.0, "optical_mass_percent": 0}}, "band_at_the_fermi_surface": {"slope_over_the_undoped_band's": 0.97, "with_only_the_seven_nearest_put_down_to_the_array": 0.97, "with_the_array's_own_slowing": 0.97, "weight_kept_percent": 97, "on_the_dopant_percent": 2.2, "mostly_in_its_shell": "d", "on_the_replaced_atom_when_undoped_percent": 0.6}, "scattering_potential_for_electrons_eV_ang3": 18.0, "dopant's_own_levels": [{"shell": "d", "lies": "in the conduction band", "spin": "majority", "mean_eV": 2.5, "range_eV": [2.27, 2.66], "filled_percent": 100, "on_the_dopant_percent": 74}, {"shell": "d", "lies": "in the conduction band", "spin": "minority", "mean_eV": 5.17, "range_eV": [4.84, 5.58], "filled_percent": 0, "on_the_dopant_percent": 45}], "energies_looked_at_eV": [-1.1, 5.5]}, "TASK, a meta-GGA made for band gaps": {"k_mesh": "3×3×3, through Γ", "spin": "It was started with a moment, and the array's moments are all parallel. An edge's level is the two spins' mean.", "outcome": "Each dopant gives 1 free electron to the host's conduction band, or 7.7×10²⁰ cm⁻³.", "moment_bohr_magnetons": {"cell": 3.03, "in_the_dopant's_sphere": 2.39, "in_its_neighbours'": 0.01}, "undoped_gap_eV": 2.894, "gap_change_eV": -0.012, "conduction_edge": {"shift_eV": -0.04, "weight_kept_percent": 95, "on_the_dopant_percent": 2.9, "minority_spin_over_majority_eV": 0.018}, "valence_edge": {"shift_eV": -0.027, "weight_kept_percent": 89, "on_the_dopant_percent": 0.1, "minority_spin_over_majority_eV": 0.005}, "free_electrons": {"with_the_dopant": {"fermi_level_above_the_conduction_edge_eV": 0.873, "fermi_level_above_the_valence_edge_eV": 3.755, "absorption_edge's_rise_eV": 0.849, "optical_mass_in_electron_masses": 0.422, "unscreened_plasma_energy_eV": 1.59}, "undoped_in_a_uniform_background": {"gap_change_eV": -0.028, "fermi_level_above_the_conduction_edge_eV": 0.893, "absorption_edge's_rise_eV": 0.855, "optical_mass_in_electron_masses": 0.414, "unscreened_plasma_energy_eV": 1.6}, "undoped_with_rigid_bands": {"fermi_level_above_the_conduction_edge_eV": 0.888, "absorption_edge's_rise_eV": 0.878, "optical_mass_in_electron_masses": 0.416, "optical_mass_by_axis": {"across c": 0.414, "along c": 0.421}, "unscreened_plasma_energy_eV": 1.6, "states_at_the_fermi_level_per_eV_cm3": 1.6e+21}}, "band_at_the_fermi_surface": {"slope_over_the_undoped_band's": 0.99, "with_only_the_seven_nearest_put_down_to_the_array": 0.99, "with_the_array's_own_slowing": 0.98, "weight_kept_percent": 99, "on_the_dopant_percent": 1.0, "mostly_in_its_shell": "d", "on_the_replaced_atom_when_undoped_percent": 0.5}, "scattering_potential_for_electrons_eV_ang3": 26.0, "impurity_bands_in_the_gap": [{"spin": "majority", "mean_eV": 2.57, "range_eV": [2.35, 2.71], "filled_percent": 100, "on_the_dopant_percent": 78, "on_its_neighbours_percent": 13, "can_hold_electrons": 3}], "dopant's_own_levels": [{"shell": "d", "lies": "in the gap", "spin": "majority", "mean_eV": 2.57, "range_eV": [2.35, 2.71], "filled_percent": 100, "on_the_dopant_percent": 78}, {"shell": "d", "lies": "in the conduction band", "spin": "minority", "mean_eV": 6.02, "range_eV": [5.63, 6.39], "filled_percent": 0, "on_the_dopant_percent": 39}], "energies_looked_at_eV": [-1.2, 6.4]}, "LAK, a meta-GGA made for gaps and bonding": {"k_mesh": "3×3×3, through Γ", "spin": "It was started with a moment, and the array's moments are all parallel. An edge's level is the two spins' mean.", "outcome": "Each dopant gives 1 free electron to the host's conduction band, or 7.7×10²⁰ cm⁻³.", "moment_bohr_magnetons": {"cell": 3.02, "in_the_dopant's_sphere": 2.32, "in_its_neighbours'": 0.13}, "undoped_gap_eV": 2.267, "gap_change_eV": 0.043, "conduction_edge": {"shift_eV": 0.019, "weight_kept_percent": 51, "on_the_dopant_percent": 22.0, "split_in_the_majority_spin_between": [{"shift_eV": -0.126, "weight_percent": 48}, {"shift_eV": 0.045, "weight_percent": 50}], "minority_spin_over_majority_eV": -0.051}, "valence_edge": {"shift_eV": -0.024, "weight_kept_percent": 89, "on_the_dopant_percent": 0.1, "minority_spin_over_majority_eV": 0.006}, "free_electrons": {"with_the_dopant": {"fermi_level_above_the_conduction_edge_eV": 0.901, "fermi_level_above_the_valence_edge_eV": 3.211, "absorption_edge's_rise_eV": 0.934, "optical_mass_in_electron_masses": 0.407, "unscreened_plasma_energy_eV": 1.62}, "undoped_in_a_uniform_background": {"gap_change_eV": -0.004, "fermi_level_above_the_conduction_edge_eV": 0.947, "absorption_edge's_rise_eV": 0.937, "optical_mass_in_electron_masses": 0.399, "unscreened_plasma_energy_eV": 1.63}, "undoped_with_rigid_bands": {"fermi_level_above_the_conduction_edge_eV": 0.945, "absorption_edge's_rise_eV": 0.939, "optical_mass_in_electron_masses": 0.399, "optical_mass_by_axis": {"across c": 0.398, "along c": 0.403}, "unscreened_plasma_energy_eV": 1.63, "states_at_the_fermi_level_per_eV_cm3": 1.5e+21}}, "band_at_the_fermi_surface": {"slope_over_the_undoped_band's": 0.98, "with_only_the_seven_nearest_put_down_to_the_array": 0.98, "with_the_array's_own_slowing": 0.98, "weight_kept_percent": 98, "on_the_dopant_percent": 1.3, "mostly_in_its_shell": "d", "on_the_replaced_atom_when_undoped_percent": 0.6}, "scattering_potential_for_electrons_eV_ang3": 17.0, "impurity_bands_in_the_gap": [{"spin": "majority", "mean_eV": 2.25, "range_eV": [2.17, 2.26], "filled_percent": 100, "on_the_dopant_percent": 76, "on_its_neighbours_percent": 10, "can_hold_electrons": 1}], "dopant's_own_levels": [{"shell": "d", "lies": "in the conduction band", "spin": "majority", "mean_eV": 2.45, "range_eV": [2.17, 2.6], "filled_percent": 100, "on_the_dopant_percent": 78}, {"shell": "d", "lies": "in the conduction band", "spin": "minority", "mean_eV": 5.7, "range_eV": [5.28, 6.07], "filled_percent": 0, "on_the_dopant_percent": 38}], "energies_looked_at_eV": [-1.1, 5.8]}, "no_result": {"HSE06": "It wasn't run in this cell."}, "agreement": "The methods agree on the number of free carriers. At the undoped lattice the gap narrows in r²SCAN and TASK, and widens in LAK. Against the rigid bands', the optical mass changes by no more than 8% in r²SCAN, TASK and LAK."}, "run_times": ["PBEsol relaxation of a doped cell in VASP, 18 runs (28 to 56 atoms): 91 to 1,071 s each on 8 vCPUs (AMD EPYC, Intel Xeon).", "r²SCAN relaxation of a doped cell in VASP, 8 runs (28 to 112 atoms): 1,071 to 8,085 s each on 32 vCPUs (AMD EPYC, Intel Xeon).", "r²SCAN relaxation of a doped cell in VASP, 4 runs (28 atoms): 873 to 3,011 s each on 16 vCPUs (AMD EPYC, Intel Xeon).", "r²SCAN bands of the doped cell in VASP (112 atoms): 6,117 s on 32 vCPUs (Intel Xeon).", "r²SCAN bands of the undoped cell in VASP (112 atoms): 1,622 s on 32 vCPUs (AMD EPYC).", "r²SCAN bands of the undoped cell with carriers in a uniform background in VASP (112 atoms): 1,968 s on 32 vCPUs (AMD EPYC).", "TASK bands of the doped cell in VASP (112 atoms): 3,099 s on 32 vCPUs (Intel Xeon).", "TASK bands of the undoped cell in VASP (112 atoms): 1,733 s on 32 vCPUs (Intel Xeon).", "TASK bands of the undoped cell with carriers in a uniform background in VASP (112 atoms): 1,496 s on 32 vCPUs (Intel Xeon).", "LAK bands of the doped cell in VASP (112 atoms): 3,472 s on 32 vCPUs (Intel Xeon).", "LAK bands of the undoped cell in VASP (112 atoms): 1,839 s on 32 vCPUs (AMD EPYC).", "LAK bands of the undoped cell with carriers in a uniform background in VASP (112 atoms): 2,019 s on 32 vCPUs (AMD EPYC).", "r²SCAN stress of the doped cell in VASP (112 atoms): 6,048 s on 32 vCPUs (AMD EPYC).", "r²SCAN stress of the undoped cell in VASP (112 atoms): 1,840 s on 32 vCPUs (Intel Xeon)."]}